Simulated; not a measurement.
{"formula": "AgAuCl4", "space_group": "C2/c", "property": "orbital make-up of the electronic states", "method": {"name": "r²SCAN+rVV10, with Löwdin's projections of the states", "program": "our DFT code", "known_error": "In our tests on 61 crystals, our DFT code and VASP agreed within 0.05 eV on a centre and 1 point on a share nine times in ten, but another choice of orbitals often changes a share by 10 to 60% of itself, and typically moves a centre by 0.1 eV, or by 0.3 for an early metal's d and 0.7 for a metal's p."}, "notes": ["Our DFT code projects the states on free atoms' orbitals, made orthogonal by Löwdin's method, and our own script averages over energy, so counts and shares are approximate.", "A shell's centre is the mean energy of the middle 80% of its filled states, over all its element's atoms, and its marks are the means around their 10% and 90% points. Its count includes its share of the bonds, so a formally empty shell has one too.", "Energies are from the valence-band top, and states are counted down to −12 eV, or −17 for Cl 3p. A shell may have gaps between its marks, so its centre is a mean and needn't be a level. Weight in a distant band can pull a mark far out, and the centre too.", "The shares of the highest filled and the lowest empty state are means over any states that are degenerate with them. Those within 0.3 eV can differ, since a flatter band nearby can outweigh that state.", "The rest of the states lies in shells that aren't named, such as most elements' outer s, or in no orbital, as between the atoms. Most metals' empty p shells aren't projected on, so their neighbours' counts and shares take in part of that weight.", "These states are calculated without spin–orbit coupling, which would split Au 5d.", "The remaining notes are on the crystal's structure and ground state.", "r²SCAN+rVV10 puts Cu's and Ag's filled d levels too high, so such a compound's gap is typically 1 to 2 eV too narrow, and can close."], "values": {"filled_shells": {"Ag 4d": {"electrons_per_atom": 9.9, "centre_eV": -1.69, "lower_mark_eV": -3.2, "upper_mark_eV": -0.4}, "Au 5d": {"electrons_per_atom": 9.0, "centre_eV": -4.5, "lower_mark_eV": -6.3, "upper_mark_eV": -2.0}, "Cl 3p": {"electrons_per_atom": 5.4, "centre_eV": -2.91, "lower_mark_eV": -5.6, "upper_mark_eV": -0.9}}, "shares_within_0.3_eV_of_the_valence_band_top_percent": {"Cl 3p": 50, "Ag 4d": 46, "Au 5d": 3, "the rest": 1}, "shares_within_0.3_eV_of_the_conduction_band_bottom_percent": {"Cl 3p": 62, "Au 5d": 32, "Ag 4d": 1, "the rest": 4}, "shares_of_the_highest_filled_state_percent": {"Cl 3p": 53, "Ag 4d": 42, "Au 5d": 5}, "shares_of_the_lowest_empty_state_percent": {"Cl 3p": 60, "Au 5d": 34, "Ag 4d": 1, "the rest": 5}}, "structure": {"cell": {"a": 12.405, "b": 4.024, "c": 13.041, "beta": 117.84}, "sites": [["Ag", "4e", 0, 0.4836, 0.25], ["Au", "4a", 0, 0, 0], ["Cl", "8f", 0.1206, 0.016, 0.4087], ["Cl", "8f", 0.1404, 0.3197, 0.6502]], "relaxed_in": "r²SCAN+rVV10", "starting_structure": "a measured one from the Crystallography Open Database"}, "ground_state": {"method": "r²SCAN+rVV10", "program": "our DFT code", "energy_above_hull_meV_per_atom": 0, "magnetic_order": "none"}, "run_times": {"this_property": ["Our DFT code, r²SCAN+rVV10 single point with density of states (12 atoms, 8×8×8 k-mesh, 15×15×15 k-mesh for the density of states): 1.9 min on 16 vCPUs (AMD EPYC)."]}}